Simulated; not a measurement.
{"formula": "BeSeO4·4H2O", "space_group": "Cmce", "property": "Bader charges", "method": {"name": "r²SCAN+rVV10, with Bader's analysis of the density", "program": "our DFT code", "known_error": "In our tests on over 100 crystals, our DFT code's and VASP's mean charges of an element differed by 0.01 e in the median, and by about 0.3 e at most, in perchlorates, where our DFT code's match a calculation with all the electrons."}, "notes": ["Sites are numbered by element in the order of the structure's list, and are given only where an element's atoms differ by 0.05 e or more.", "A Bader charge is not an oxidation state: in a salt it's usually smaller, and in an alloy it also counts how the atoms share the space.", "Our own script averages the atoms' charges, and gives any maximum of the density on a bond between two like atoms of a non-metal or metalloid to those atoms.", "The remaining notes are on the crystal's structure and ground state.", "In a crystal of molecules, the gap in r²SCAN+rVV10 was typically 35 to 45% narrower than by G₀W₀ in our tests."], "structure": {"cell": {"a": 12.099, "b": 11.337, "c": 10.346}, "sites": [["Be", "8f", 0, 0.252, 0.2256], ["H", "16g", 0.0668, 0.073, 0.1499], ["H", "16g", 0.0669, 0.1245, 0.5735], ["H", "16g", 0.1411, 0.155, 0.8295], ["H", "16g", 0.1462, 0.2059, 0.3618], ["Se", "8d", 0.2456, 0, 0], ["O", "8f", 0, 0.1229, 0.1627], ["O", "8f", 0, 0.136, 0.628], ["O", "16g", 0.1162, 0.2345, 0.8017], ["O", "16g", 0.1677, 0.0173, 0.8708], ["O", "16g", 0.1763, 0.1178, 0.4839]], "relaxed_in": "r²SCAN+rVV10", "starting_structure": "a calculated one from the Materials Project"}, "values": {"mean_charges_e": {"Be": 1.77, "H": 0.66, "Se": 2.99, "O": -1.26}, "charges_of_unlike_sites_e": {"O1": -1.39, "O2": -1.37, "O3": -1.37, "O4": -1.13, "O5": -1.14}, "mean_basin_volumes_Å3": {"Be": 1.4, "H": 1.5, "Se": 8.6, "O": 19.0}}, "ground_state": {"method": "r²SCAN+rVV10", "program": "our DFT code", "energy_above_hull_meV_per_atom": 0, "magnetic_order": "none"}, "notes_on_the_results": {"notes": ["The basins leave out 2% of the cell, where the density is under 0.001 electrons per bohr³."]}, "run_times": {"this_property": ["Our DFT code, r²SCAN+rVV10 single point with Bader charges (72 atoms, 60 k-points): 23 s on 16 vCPUs (AMD EPYC)."]}}